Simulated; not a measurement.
{"formula": "(NH4)2V3O8", "space_group": "P4bm", "property": "band gap and magnetic moments under pressure", "method": {"name": "r²SCAN+U+rVV10 (U = 1 eV on V), from cells of slightly less and more volume with the shape and atoms relaxed, at 0 K", "program": "dft", "known_error": "In our tests of r²SCAN on nine mostly stiff crystals without moments, the gap's dE/d ln V was on average 1.0 eV from the measured one and its dE/dP 7 meV per GPa, though a soft crystal's error per GPa can be many times that, and those tests say nothing of a magnet's slopes."}, "notes": ["Its molecules, chains or layers are only weakly bound to one another, so the modulus, and any slope per GPa, is rough.", "The remaining notes are on the crystal's structure and ground state.", "r²SCAN+U+rVV10 can choose the wrong magnetic order, or give one to a crystal that really has none.", "A U can give moments to a compound with one d electron that really has none, as it does the metal SrVO₃, and VO₂, whose ions really pair."], "caution": "Some of these results are doubtful; see the notes after them.", "structure": {"cell": {"a": 8.867, "c": 5.445}, "sites": [["N", "4c", 0.1734, 0.6734, 0], ["H", "4c", 0.107, 0.607, 0.1087], ["H", "4c", 0.2436, 0.7436, 0.1008], ["H", "8d", 0.1065, 0.7394, 0.8905], ["V", "2a", 0, 0, 0.5357], ["V", "4c", 0.3674, 0.8674, 0.5387], ["O", "2a", 0, 0, 0.2427], ["O", "2b", 0.5, 0, 0.6577], ["O", "4c", 0.3724, 0.8724, 0.2378], ["O", "8d", 0.0818, 0.1934, 0.6467]], "relaxed_in": "r²SCAN+U+rVV10 (U = 1 eV on V)", "starting_structure": "a measured one from the Crystallography Open Database"}, "values": {"gap_slope_with_pressure_meV_per_GPa": -21.6, "gap_slope_with_log_volume_eV": 0.71, "least_direct_gap_slope_with_log_volume_eV": 0.74, "log_moment_slope_with_log_volume": 0.07, "hydrostatic_bulk_modulus_GPa": 32.9}, "ground_state": {"method": "r²SCAN+U+rVV10", "program": "dft", "energy_above_hull_meV_per_atom": 35, "band_gap_eV": 1.65, "magnetic_order": "ferromagnetic", "kind_of_order_is_decided_in_this_method": false}, "notes_on_the_results": {"notes": ["With 2% less and more volume (steps of 0.02 in ln V), and the shape and atoms relaxed, in the same magnetic order, the pressure changes by +0.67 and −0.64 GPa, which is a bulk modulus of 32.9 GPa. Each 1% of volume changes a by 0.06% and c by 0.88%.", "The r²SCAN+U+rVV10 gap changes by −15 meV when squeezed and by +14 meV when stretched, so dE/d ln V is 0.71 eV and dE/dP is −21.6 meV per GPa.", "The least direct gap changes by −15 meV when squeezed and by +14 meV when stretched, so its dE/d ln V is 0.74 eV and its dE/dP is −22.4 meV per GPa.", "The integral of the spin density's size, which is 0.07 μB per atom, changes by −0.15% when squeezed and by +0.13% when stretched, so d ln m/d ln V is 0.07. The net moment doesn't change.", "A small strain leads to a lower energy, so the structure may be unstable, and these results are for it with its symmetry kept.", "A slope of under 1 eV in the volume is within the method's error, so even its sign is unsure.", "The remaining notes are on the crystal's structure and ground state.", "The magnetic order is undecided, since the lowest states are too close to rank with confidence."]}, "run_times": {"this_property": ["r²SCAN+U+rVV10 relaxation in a fixed cell, 5 runs (42 atoms, 90 k-points, spin-polarised): from 39 s (1 step) to 2.3 min (7 steps) on 16 vCPUs (AMD EPYC), summing to 7.5 min.", "r²SCAN+U+rVV10 single point with band energies, 3 runs (42 atoms, 90 k-points, bands at 33 k-points, spin-polarised): 47 to 69 s each on 16 vCPUs (AMD EPYC), summing to 2.7 min.", "Together these used 2.7 vCPU-hours."]}}